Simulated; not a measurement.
{"formula": "Mg5TaIr6", "space_group": "Immm", "property": "Bader charges", "method": {"name": "r²SCAN, with Bader's analysis of the density", "program": "our DFT code", "known_error": "In our tests on over 100 crystals, our DFT code's and VASP's mean charges of an element differed by 0.01 e in the median, and by about 0.3 e at most, in perchlorates, where our DFT code's match a calculation with all the electrons."}, "notes": ["Sites are numbered by element in the order of the structure's list, and are given only where an element's atoms differ by 0.05 e or more.", "A Bader charge is not an oxidation state: in a salt it's usually smaller, and in an alloy it also counts how the atoms share the space.", "Our own script averages the atoms' charges, and gives any maximum of the density on a bond between two like atoms of a non-metal or metalloid to those atoms.", "Electrons between the atoms, as in an electride, count as an atom's unless the density has a maximum there.", "The values leave out spin–orbit coupling."], "structure": {"cell": {"a": 4.383, "b": 6.235, "c": 13.113}, "sites": [["Mg", "2a", 0, 0, 0], ["Mg", "4i", 0, 0, 0.3303], ["Mg", "4j", 0.5, 0, 0.1672], ["Ta", "2d", 0.5, 0, 0.5], ["Ir", "4h", 0, 0.2464, 0.5], ["Ir", "8l", 0, 0.2522, 0.1642]], "relaxed_in": "r²SCAN", "starting_structure": "a calculated one from the Alexandria database"}, "values": {"mean_charges_e": {"Mg": 1.62, "Ta": 1.68, "Ir": -1.63}, "charges_of_unlike_sites_e": {"Ir1": -1.55, "Ir2": -1.67}, "mean_basin_volumes_Å3": {"Mg": 4.8, "Ta": 11.8, "Ir": 23.9}}, "ground_state": {"method": "r²SCAN", "program": "our DFT code", "energy_above_hull_meV_per_atom": 18, "magnetic_order": "none"}, "run_times": {"this_property": ["Our DFT code, r²SCAN single point with Bader charges (12 atoms, 480 k-points): 32 s on 4 vCPUs (AMD EPYC)."]}}